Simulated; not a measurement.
{"formula": "WRhPt4", "space_group": "Pmmm", "property": "magnetocrystalline anisotropy and orbital moments", "method": {"name": "r²SCAN with spin–orbit coupling, in the projected form, by second variation, summed by tetrahedra", "program": "dft", "known_error": "On 20 ferromagnetic metals in our tests, given their measured structures and orders, it had the measured easy direction for 16 and the anisotropy constant within a factor of two for 10, but another order can reverse its sign. r²SCAN has no unique form for spins that can tilt. On 60 random magnets with small cells, in the DFT code but with smearing, older PAW data and coarser k-meshes, the spin–orbit part in its multicollinear form, which we trust less, differed from the projected form's by a median of 21%, and had the other sign for 6. In the projected form, second variation came within 10% of self-consistent runs for 56 of the 58 of those that had both."}, "notes": ["The anisotropy is for 0 K, and includes the dipolar energy. We haven't tested the orbital moments against measurements.", "An element's sites are numbered as they come in the structure.", "The remaining notes are on the crystal's structure and ground state.", "A non-collinear magnetic order, of which none was calculated, may be lower.", "The magnetic orders were compared without spin–orbit coupling, which is strong on Rh, and can change which is lowest.", "r²SCAN can give a metal moments that are too large, or that the real one lacks, and can choose the wrong order."], "caution": "Some of these results are doubtful; see the notes after them.", "structure": {"cell": {"a": 2.765, "b": 3.952, "c": 8.256}, "sites": [["W", "1a", 0, 0, 0], ["Rh", "1h", 0.5, 0.5, 0.5], ["Pt", "2q", 0, 0, 0.3323], ["Pt", "2t", 0.5, 0.5, 0.1624]], "relaxed_in": "r²SCAN", "starting_structure": "a calculated one from the Alexandria database"}, "values": {"anisotropy_constant_MJ_per_m3": 1.29, "anisotropy_energy_meV_per_magnetic_atom": 0.73, "easy_axis": "b", "hard_axis": "c", "direction_is_clear_of_the_k_point_error": true, "spin_magnetisation_T": 0.18, "orbital_moments_μB": {"spins along b": {"W": -0.01, "Rh": 0.038, "Pt1": 0.034, "Pt2": 0.017}, "spins along a": {"W": -0.011, "Rh": 0.042, "Pt1": 0.056, "Pt2": 0.002}}}, "ground_state": {"method": "r²SCAN", "program": "dft", "energy_above_hull_meV_per_atom": 63, "magnetic_order": "ferromagnetic", "kind_of_order_is_decided_in_this_method": false}, "notes_on_the_results": {"notes": ["Spin–orbit coupling is added to the collinear state by second variation. In r²SCAN the spin moments within atomic spheres are Rh 0.92, Pt1 0.20, Pt2 0.07 μB.", "The easiest direction is b. Spins along a cost 0.73 meV per magnetic atom more, and along c, the hardest, 0.84. The barrier between the first two is K = 1.29 MJ/m³, to within about 0.09 from the k-points and how they are summed.", "In meV per magnetic atom, the energy along a less that along b is made of +0.69 from spin–orbit coupling in second variation with smearing, +0.04 from removing the smearing and +0.00 from the dipolar fields between the atoms (without a sample's shape). Half the change in each element's spin–orbit energy is W −0.19, Rh −1.41, Pt +2.34. That splits what two elements cause together equally between them, and would add up to the first part if second order were exact.", "Orbital moments are means over a site's atoms, projected on orthogonalised (Löwdin) atomic orbitals, in second variation, and positive where parallel to the atom's spin.", "The anisotropy field 2|K|/M would be 18.0 T and the hardness 7.08, but no field, magnetic hardness or energy product is given as a value where μ₀M is under 0.2 T.", "The elements' parts nearly cancel, so second variation may be far off a self-consistent result.", "The dipolar part is summed over the spin density of the run without spin–orbit coupling. It leaves out each atom's field on itself, taking an atom to be all the points that lie nearest to it.", "In its projected form, r²SCAN sees the spin density only along the direction that is being tested, so a tilt of the spins away from that direction has no exchange field.", "The finest k-mesh has 13,824 points. The directions' energies are summed on it by tetrahedra, which have no smearing but converge more slowly with the k-mesh. The density, the spin and orbital moments and the elements' shares have a Gaussian smearing of 0.1 eV. The PAW data and the cutoff, of 627 eV, are the defaults of the DFT code.", "The remaining notes are on the crystal's structure and ground state.", "The magnetic order is undecided, since the lowest states are too close to rank with confidence."]}, "run_times": {"this_property": ["r²SCAN single point (6 atoms, 512 k-points, spin-polarised): 27 s on 4 vCPUs (Intel Xeon).", "NumPy and SciPy, dipolar sum over the spin density: 3 s on 4 vCPUs (Intel Xeon).", "r²SCAN single point with force-theorem magnetic anisotropy, continued from the converged state, 2 runs (6 atoms, 512 k-points, spin-polarised): 4.7 min (4,096-point k-mesh for the non-self-consistent bands) and 12 min (13,824-point k-mesh for the non-self-consistent bands) on 4 vCPUs (Intel Xeon).", "Together these used 71 vCPU-minutes."]}}